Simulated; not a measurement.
{"formula": "Na4MnSn3S8", "space_group": "R-3m", "property": "magnetic ground state among collinear orders", "method": {"name": "r²SCAN", "program": "dft", "known_error": "On metals of V to Ni other than oxides and halides in our tests, it told rightly whether a magnet has a net moment or is an antiferromagnet in 82 of 96, made strong magnets' net moments 14% too large on average, and gave moments to 13 of 22 that have no magnetic order. Its competing phases and elements may have used any of our builds. Put on one zero, their energies agreed within 0.13 meV per atom in nine of ten, but about one magnetic run in fifty ended in another state."}, "notes": ["The moments are spins alone, and a site's is that within a sphere whose radius is about 0.4 of its atom's shortest bond.", "The values with spin–orbit coupling rest on a further run, with no atom moved and the spins started along c. All the others leave it out.", "Plain r²SCAN's moments in the antiferromagnetic metals that we tested were about right where the measured ones are large, but 1 to 2 μB too high where those are about 2 μB or less. Plain r²SCAN also gives moments, small or large, to many metals that have no magnetic order.", "Without a U, r²SCAN can turn an insulating sulfide or selenide with moments into a metal, as r²SCAN did GaV₄S₈ in our tests, though most such metals had no gap in HSE06 either."], "caution": "Some of these results are doubtful; see the notes after them.", "values": {"magnetic_order": "antiferromagnetic", "kind_of_order_is_decided_in_this_method": false, "net_moment_μB_per_formula_unit": 0.0, "site_moments_μB": {"Mn": [4.37, -4.37]}, "with_spin_orbit": {"sizes_of_spin_moments_μB": {"Mn": 4.37}}, "without_it_on_the_same_k_points": {"sizes_of_spin_moments_μB": {"Mn": 4.37}}, "list_of_orders": [{"order": "the ground state's order (spins opposed in none of the Mn–Mn pairs at 7.64 Å and all at 7.99 Å)", "energy_meV_per_magnetic_atom": -6.5}, {"order": "spins opposed in 2/3 of the Mn–Mn pairs at 7.64 Å and 1/3 at 7.99 Å", "energy_meV_per_magnetic_atom": -4.8}, {"order": "spins opposed in 2/3 of the Mn–Mn pairs at 7.64 Å and 2/3 at 7.99 Å", "energy_meV_per_magnetic_atom": -1.7}, {"order": "parallel spins", "energy_meV_per_magnetic_atom": 0}]}, "structure": {"cell": {"a": 7.638, "c": 19.994}, "sites": [["Na", "3a", 0, 0, 0], ["Na", "9e", 0.5, 0, 0], ["Mn", "3b", 0, 0, 0.5], ["Sn", "9d", 0.5, 0, 0.5], ["S", "6c", 0, 0, 0.2435], ["S", "18h", 0.1642, 0.8358, 0.5726]], "relaxed_in": "r²SCAN", "starting_structure": "a calculated one from the Alexandria database"}, "ground_state": {"method": "r²SCAN", "program": "dft", "energy_above_hull_meV_per_atom": 50}, "notes_on_the_results": {"notes": ["By their coarse meshes of k-points, the list's energies can be several meV off.", "The magnetic order is undecided, since the lowest states are too close to rank with confidence. One of them has a net moment of 4.6 μB per formula unit, and the values are for another. Spins are parallel out to 7.64 Å, and opposed in all of the Mn–Mn pairs at 7.99 Å and in all at 11.05 Å. The spins form alternating (001) layers, 6.7 Å apart. With its spins parallel, the net moment is 4.62 μB per formula unit, which counts the spin outside the spheres too.", "This is the lowest state found from six collinear starts. The list's distances and energies, per Mn, are from rougher runs with fewer k-points, on the structure relaxed from parallel spins. With the full k-points, and relaxed only where that promised a gain, this state lies 1.3 meV per Mn below parallel spins. Relaxing this order promised next to no gain, so its structure is the one to which the parallel start relaxed."]}}